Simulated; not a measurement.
{"formula": "MgPd2PtB", "space_group": "P4/mmm", "property": "Bader charges", "method": {"name": "r²SCAN, with Bader's analysis of the density", "program": "our DFT code", "known_error": "In our tests on over 100 crystals, our DFT code's and VASP's mean charges of an element differed by 0.01 e in the median, and by about 0.3 e at most, in perchlorates, where our DFT code's match a calculation with all the electrons."}, "notes": ["A Bader charge is not an oxidation state: in a salt it's usually smaller, and in an alloy it also counts how the atoms share the space.", "Our own script averages the atoms' charges, and gives any maximum of the density on a bond between two like atoms of a non-metal or metalloid to those atoms.", "Electrons between the atoms, as in an electride, count as an atom's unless the density has a maximum there.", "The values leave out spin–orbit coupling."], "structure": {"cell": {"a": 4.188, "c": 4.119}, "sites": [["Mg", "1a", 0, 0, 0], ["Pd", "2e", 0, 0.5, 0.5], ["Pt", "1c", 0.5, 0.5, 0], ["B", "1d", 0.5, 0.5, 0.5]], "relaxed_in": "r²SCAN", "starting_structure": "a calculated one, made by putting other elements into a structure from the Materials Project or the Crystallography Open Database and relaxing it with the learned potential PET-OMat"}, "values": {"mean_charges_e": {"Mg": 1.64, "Pd": -0.44, "Pt": -0.93, "B": 0.18}, "mean_basin_volumes_Å3": {"Mg": 6.0, "Pd": 18.9, "Pt": 22.4, "B": 5.9}}, "ground_state": {"method": "r²SCAN", "program": "our DFT code", "energy_above_hull_meV_per_atom": 80, "magnetic_order": "none"}, "run_times": {"this_property": ["Our DFT code, r²SCAN single point with Bader charges (5 atoms, 1,152 k-points): 17 s on 4 vCPUs (AMD EPYC)."]}}